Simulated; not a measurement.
{"formula": "Tl5Te2Br", "space_group": "I4/mcm", "property": "infrared spectrum", "method": {"name": "r²SCAN+rVV10, from the harmonic vibrations at Γ and the Born charges, with the response to a field in r²SCAN", "program": "dft", "known_error": "In our tests of r²SCAN on 200 measured infrared and Raman lines of 41 crystals, half of the frequencies were within 1.6% and nine in ten within 7%, soft ones worst, but no intensity was compared with a measurement."}, "notes": ["By symmetry, the optical modes are 3A1g + 2B1g + 3B2g + 5Eg, seen in Raman spectra alone; 4A2u + 7Eu, seen in infrared spectra alone; and 2A1u + 3A2g + 3B1u + B2u, seen in neither.", "The lines are at their harmonic, transverse frequencies. Stability away from Γ wasn't calculated. Intensities are areas, averaged over directions and for a mole of the formula as it's written. A relative one has the largest as 100, and is null where symmetry forbids the line. Brackets give the direction of the field that is absorbed. Only the main shares of the kinetic energy are given.", "The remaining notes are on the crystal's structure and ground state.", "The ground state's two gaps alone don't show whether spin–orbit coupling has inverted the bands.", "With spin–orbit coupling a gap in r²SCAN+rVV10 is usually too narrow, unless the bands are inverted, so it needn't be nearer the real one than the gap without."], "caution": "Some of these results are doubtful; see the notes after them.", "values": {"infrared_active_lines": 11, "strongest_line_cm-1": null}, "structure": {"cell": {"a": 9.011, "c": 12.923}, "sites": [["Tl", "4c", 0, 0, 0], ["Tl", "16l", 0.1474, 0.6474, 0.1542], ["Te", "8h", 0.3437, 0.8437, 0], ["Br", "4a", 0, 0, 0.25]], "relaxed_in": "r²SCAN+rVV10", "starting_structure": "a calculated one from the Materials Project"}, "ground_state": {"method": "r²SCAN+rVV10", "program": "dft", "energy_above_hull_meV_per_atom": 0, "magnetic_order": "none"}, "notes_on_the_results": {"notes": ["In r²SCAN+rVV10 the least direct gap is only 0.22 eV, under our limit of 0.3 eV, below which the response to a field may not be converged. So the spectrum's numbers are only as calculated, and none but the number of lines counts as a value.", "The Born charges, as means over directions and each element's atoms, are 2.12 for Tl, −4.04 for Te and −2.50 for Br. A line's dipole needn't follow from the mean Born charges, since their principal values run from 1.66 to 2.41 for Tl.", "Spin–orbit coupling more than halves the gap in r²SCAN+rVV10, so these values, which leave it out, may be far off.", "The remaining notes are on the crystal's structure and ground state.", "In r²SCAN+rVV10, a gap as narrow as this crystal's is often half the real one, or less."]}, "run_times": {"this_property": ["r²SCAN+rVV10 finite-difference Γ-point phonons with their ground state (16 atoms, 75 k-points): 1.8 min on 16 vCPUs (AMD EPYC).", "r²SCAN DFPT permittivity and Born charges with their ground state (16 atoms, 75 k-points, further k-points of its own for the field's response): 72 s on 16 vCPUs (AMD EPYC).", "Together these used 47 vCPU-minutes."]}}